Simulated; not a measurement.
{"formula": "Mg4Rh3Cu", "space_group": "I4/mmm", "property": "surface energy and work function", "of": {"face": "(1 0 1)", "termination": "half a plane of Cu, with Mg at 0.53 Å beneath it as cut"}, "method": {"name": "r²SCAN on a slab", "program": "dft", "known_error": "In our r²SCAN tests, work functions were 0.2 eV too low on average and up to 0.7 (37 faces of 16 crystals), and five elements' mean surface energies within 21% of measurement; compounds' are untested."}, "notes": ["The surface stress is rough: in our test on one face of a metal, it went from 0.8 to 1.9 N/m with the mesh and the thickness.", "The cut leaves half of one plane on each side, and a face that ends in a whole plane can have very different values.", "The cut breaks 21.0 Mg–Rh (2.65 to 2.70 Å), 17.5 Mg–Mg (3.10 to 3.14 Å), 14.0 Mg–Cu (2.70 Å), 10.5 Rh–Cu (3.07 to 3.10 Å) and 7.0 Rh–Rh (3.10 Å) bonds per nm², for the two new faces together.", "The slab is bare and stoichiometric. A learned potential (PET-OMat) chose its cut and starting positions, from which r²SCAN relaxed it. A reconstruction may have been missed, and no other thickness was tried."], "structure": {"cell": {"a": 4.377, "c": 12.322}, "sites": [["Mg", "8g", 0, 0.5, 0.1276], ["Rh", "2a", 0, 0, 0], ["Rh", "4e", 0, 0, 0.2508], ["Cu", "2b", 0, 0, 0.5]], "relaxed_in": "r²SCAN", "starting_structure": "a calculated one from the Alexandria database", "slab": {"atoms": 48, "thickness_A": 12.4, "surface_cell": {"a": 6.89, "b": 8.75, "gamma": 71.5}}}, "values": {"surface_energy_J_per_m2": 1.64, "work_function_eV": 4.0, "tensile_surface_stress_averaged_over_directions_N_per_m": 1.5, "outer_atoms_move_out_from_slab_middle_A": {"Cu": -0.43}}, "ground_state": {"method": "r²SCAN", "program": "dft", "energy_above_hull_meV_per_atom": 2, "magnetic_order": "none"}, "notes_on_the_results": {"notes": ["Another cut of this face gives 1.68 J/m², as the mean of its two sides."]}, "run_times": {"this_property": ["The learned potential PET-OMat, first guess at the structure, which DFT may not use (8 atoms): 7 s on 4 vCPUs (AMD EPYC).", "The learned potential PET-OMat, screening and relaxations of candidate slabs, 4 runs (at most 112 atoms): from 31 s (1 face) to 2.6 min (14 faces) on 16 vCPUs, summing to 4.3 min.", "r²SCAN relaxation in a fixed cell, 4 runs (cell with vacuum, 4 steps): from 31 s (24 atoms, 81 k-points) to 1.8 min (48 atoms, 30 k-points) on 16 vCPUs (Intel Xeon), summing to 4.0 min.", "r²SCAN single point, 5 runs: from 51 s (24 atoms, 169 k-points, cell with vacuum) to 2.4 min (48 atoms, 56 k-points, cell with vacuum) on 16 vCPUs (Intel Xeon), summing to 7.7 min.", "r²SCAN single point, 3 runs (8 atoms): from 66 s (1,859 k-points) to 2.0 min (1,664 k-points) on 4 vCPUs (Intel Xeon), summing to 4.4 min.", "Together these used 4.6 vCPU-hours.", "These runs were for 4 cuts of its faces together."]}}